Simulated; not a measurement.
{"formula": "Rb2AgVS4", "space_group": "Fddd", "property": "relaxed structure and ground state", "method": {"name": "RPBE", "program": "dft", "in_general": "The crystal is relaxed with density functional theory in a plane-wave PAW code, using RPBE, a GGA functional, with spin. DFT starts from a learned potential's guess (PET-MAD or PET-OMat) where that lies near the starting structure, and from the starting structure too where the guess goes far. A few collinear magnetic orders are tried wherever a moment survives, and the relaxation keeps the starting symmetry unless such an order lowers it. All this is at 0 K, for perfectly ordered crystals, without zero-point energy, spin–orbit coupling, a Hubbard U or long-range dispersion forces."}, "values": {"volume_Å3_per_atom": 32.83, "density_g_per_cm3": 2.9, "formation_energy_eV_per_atom": -0.963, "band_gap_eV": 1.39, "least_direct_gap_eV": 1.5, "magnetic_order": "none"}, "structure": {"origin_choice": 2, "cell": {"a": 5.95, "b": 14.251, "c": 24.779}, "sites": [["Rb", "16g", 0.125, 0.125, 0.4477], ["Ag", "8a", 0.125, 0.125, 0.125], ["V", "8b", 0.125, 0.125, 0.625], ["S", "32h", 0.0755, 0.2828, 0.9272]], "relaxed_in": "RPBE", "starting_structure": "a measured one from the Crystallography Open Database", "before_relaxation": {"space_group": "Fddd", "origin_choice": 2, "cell": {"a": 5.82, "b": 13.359, "c": 23.184}, "sites": [["Rb", "16g", 0.125, 0.125, 0.4451], ["Ag", "8a", 0.125, 0.125, 0.125], ["V", "8b", 0.125, 0.125, 0.625], ["S", "32h", 0.0785, 0.2775, 0.9302]]}}, "measured": ["Measured at an unlisted temperature: a = 5.820 Å, b = 13.359 Å and c = 23.184 Å (Bensch and Dürichen, Chemische Berichte, 1996; COD 1509519). The relaxed volume is 16.6% larger. In the measured cell, the relaxed fractional coordinates put every atom within 0.11 Å of its measured place. One Ag atom's 2 nearest V in the measured crystal lie at a mean of 2.91 Å, and in the relaxed one the same atoms lie at a mean of 2.98 Å. One Ag atom's 4 nearest S in the measured crystal lie at a mean of 2.51 Å, and in the relaxed one the same atoms lie at a mean of 2.56 Å. Either the calculation or the measurement may be at fault, since published coordinates are often much less sure than the cell."], "notes_on_the_results": {"notes": ["Relaxed Rb₂AgVS₄: space group Fddd, 16 atoms in the primitive cell, 32.83 Å³ per atom, 2.90 g/cm³", "Neighbours: Rb has 8 S at 3.54 to 4.00 Å. Ag has 4 S at 2.56 Å and 2 V at 2.97 Å [AgS₄ tetrahedron, angles 92 to 119°]. V has 4 S at 2.20 Å and 2 Ag at 2.97 Å [VS₄ tetrahedron, angles 106 to 114°]. S has 1 V at 2.20 Å, 1 Ag at 2.56 Å (V–S–Ag 77°) and 4 Rb at 3.54 to 4.00 Å.", "Formation energy: −0.963 eV per atom, from bcc Rb (space group Im-3m), fcc Ag (space group Fm-3m), bcc V (space group Im-3m) and orthorhombic S₈ (space group Fddd).", "Magnetism: no moments survive from a start with parallel spins.", "Band gap (RPBE): 1.39 eV, indirect, from a point near k = (0.5, 0, 0.04) to Γ. The least direct gap is 1.50 eV, at a point near k = (0.48, 0, 0). Here k is in the reciprocal axes of the conventional cell."]}, "run_times": {"this_calculation": ["RPBE single point, 2 runs (16 atoms): 14 s (20 k-points, spin-polarised) and 15 s (80 k-points) on 4 vCPUs (AMD EPYC).", "RPBE relaxation (16 atoms, 20 k-points, 7 steps): 16 s on 4 vCPUs (AMD EPYC).", "RPBE single point with band energies (16 atoms, 20 k-points, bands at 46 k-points): 8 s on 16 vCPUs (AMD EPYC).", "RPBE single point with band energies, 2 runs (16 atoms, 20 k-points): 30 s (bands at 35 k-points) and 32 s (bands at 40 k-points) on 4 vCPUs (AMD EPYC).", "Together these used 9.3 vCPU-minutes."]}}